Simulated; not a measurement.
{"formula": "C18H24CuN6O6", "space_group": "P-1", "property": "effective masses", "method": {"name": "r²SCAN+rVV10 without spin–orbit coupling or phonons, as the bare bands' conductivity masses, averaged over each edge's carriers at 300 K", "program": "The DFT code and BoltzTraP2 26.3.1"}, "notes": ["A carrier's mass is the harmonic mean over directions.", "The distance to the next band is the least at one k-point, among the states within 0.1 eV of the edge.", "A density-of-states mass is that of one band with both spins which would hold as many carriers.", "The moments are held in their order, which a real crystal may have lost at 300 K. Another order, even of nearly the same energy, can halve or double a heavy mass.", "Values are capped at 50 mₑ. A heavier mass is only rough, and the interpolation's noise can make it far too light.", "Coordinates of k are in the reciprocal axes of the conventional cell.", "The remaining notes are on the crystal's structure and ground state.", "Without a U, the gap in r²SCAN+rVV10 of a compound with moments on an open d shell can be several times too narrow.", "r²SCAN+rVV10 can choose the wrong magnetic order, or give one to a crystal that really has none."], "caution": "Some of these results are doubtful; see the notes after them.", "values": {"electron_mass_mₑ": 32, "electron_masses_by_direction_mₑ": {"at 5° from [01−1]": 16, "at 6° from [011]": 35, "normal to the bc plane": "over 50"}, "electron_density_of_states_mass_mₑ": 8.7, "effective_density_of_conduction_states_at_300_K_per_cm3": 6.4e+20, "conduction_bottom_at": "zone-boundary point k = (0.5, 0.5, 0.5)", "distance_to_the_next_conduction_band_of_its_spin_eV": 1.6, "distance_to_the_conduction_bottom_of_the_other_spin_eV": 1.65, "hole_mass_mₑ": 26, "hole_masses_by_direction_mₑ": {"at 19° from [01−1]": 12, "at 15° from c": 34, "at 4° from the normal to the bc plane": "over 50"}, "hole_density_of_states_mass_mₑ": 8.9, "effective_density_of_valence_states_at_300_K_per_cm3": 6.6e+20, "valence_top_at": "zone-boundary point k = (0, 0, 0.5)", "distance_to_the_next_valence_band_of_its_spin_eV": 0.37, "distance_to_the_valence_top_of_the_other_spin_eV": 0.36}, "structure": {"cell": {"a": 7.637, "b": 8.604, "c": 8.83, "alpha": 65.05, "beta": 87.06, "gamma": 67.25}, "sites": [["N", "2i", 0.0576, 0.1393, 0.1049], ["N", "2i", 0.1872, 0.7584, 0.1772], ["N", "2i", 0.439, 0.7805, 0.4979], ["H", "2i", -0.0031, 0.7291, 0.3511], ["H", "2i", 0.0538, 0.6127, 0.7058], ["H", "2i", 0.1409, 0.1811, 0.4243], ["H", "2i", 0.1604, 0.4662, 0.0946], ["H", "2i", 0.2134, 0.4115, 0.5558], ["H", "2i", 0.3468, 0.2467, 0.2117], ["H", "2i", 0.3206, 0.1075, 0.8221], ["H", "2i", 0.2796, 0.9931, 0.7395], ["H", "2i", 0.3124, 0.8395, 0.5349], ["H", "2i", 0.405, 0.7643, 0.0271], ["H", "2i", 0.3644, 0.5505, 0.7859], ["H", "2i", 0.4882, 0.8598, 0.3982], ["Cu", "1a", 0, 0, 0], ["C", "2i", 0.0089, 0.8487, 0.7531], ["C", "2i", 0.0667, 0.265, 0.2955], ["C", "2i", 0.1388, 0.6602, 0.3247], ["C", "2i", 0.1675, 0.2401, 0.0434], ["C", "2i", 0.1947, 0.3164, 0.1621], ["C", "2i", 0.2589, 0.4834, 0.4379], ["C", "2i", 0.3657, 0.6803, 0.1436], ["C", "2i", 0.4425, 0.3958, 0.3999], ["C", "2i", 0.4947, 0.5041, 0.2489], ["O", "2i", 0.1202, 0.9182, 0.677], ["O", "2i", 0.2345, 0.2647, 0.9097], ["O", "2i", 0.379, 0.026, 0.7663]], "relaxed_in": "r²SCAN+rVV10", "starting_structure": "a measured one from the Crystallography Open Database"}, "ground_state": {"method": "r²SCAN+rVV10", "program": "dft", "energy_above_hull_meV_per_atom": 147, "magnetic_order": "ferromagnetic", "kind_of_order_is_decided_in_this_method": false}, "notes_on_the_results": {"notes": ["Electrons, whose edge lies at the zone-boundary point k = (0.5, 0.5, 0.5): 15.8 mₑ at 5° from [01−1], 35.1 at 6° from [011] and 740 normal to the bc plane, with a harmonic mean of 32.2. Their density-of-states mass, that of one band with both spins which would hold as many carriers as all their valleys do, is 8.66 mₑ. At the edge's own wavevector, the next band of its spin lies 1.64 eV higher. Among the states within 0.1 eV of the edge, that vertical distance falls to about 1.60 eV. The other spin's edge lies about 1.65 eV higher.", "Holes, whose edge lies at the zone-boundary point k = (0, 0, 0.5): 12.5 mₑ at 19° from [01−1], 33.8 at 15° from c and 250 at 4° from the normal to the bc plane, with a harmonic mean of 26.3. Their density-of-states mass, that of one band with both spins which would hold as many carriers as all their valleys do, is 8.86 mₑ. At the edge's own wavevector, the next band of its spin lies 0.46 eV lower. Among the states within 0.1 eV of the edge, that vertical distance falls to about 0.37 eV. The other spin's edge lies about 0.36 eV lower.", "HSE06 puts the conduction bottom at zone-boundary point k = (0, 0.5, 0.5), so the electrons' masses may differ from these.", "HSE06 puts the valence top at zone-boundary point k = (0.5, 0, 0), so the holes' masses may differ from these.", "The gap of these bands, 1.69 eV, is well under HSE06's, 3.52, but HSE06 can overstate the gaps of such compounds, so either may be the nearer.", "The remaining notes are on the crystal's structure and ground state.", "Its volume ends 9% smaller than in the measured structure from which it began. The calculation leaves out thermal and zero-point expansion.", "The magnetic order is undecided, since the lowest states are too close to rank with confidence. The spins lie 7.6 Å or more apart and hardly couple, so they would be paramagnetic at all but the lowest temperatures."], "on_the_method": {"known_error": "We have no test on magnets or on crystals of molecules or on bands as narrow as its electrons' and holes', whose masses depend strongly on the functional, and whose real carriers often hop as small polarons."}}, "run_times": {"this_property": ["r²SCAN+rVV10 single point with band energies, 4 runs (55 atoms, 80 k-points, spin-polarised): from 67 s (bands at 61 k-points) to 2.0 min (bands at 320 k-points) on 16 vCPUs (Intel Xeon), summing to 6.2 min.", "BoltzTraP2, band interpolation and Boltzmann transport (55 atoms, 6 bands, 158 irreducible k-points): 3 s on 4 vCPUs (Intel Xeon).", "Together these used 1.7 vCPU-hours."]}}